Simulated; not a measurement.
{"formula": "HfTaTe4", "space_group": "C2/m", "property": "Bader charges", "method": {"name": "r²SCAN+rVV10, with Bader's analysis of the density", "program": "our DFT code", "known_error": "In our tests on over 100 crystals, our DFT code's and VASP's mean charges of an element differed by 0.01 e in the median, and by about 0.3 e at most, in perchlorates, where our DFT code's match a calculation with all the electrons."}, "notes": ["Sites are numbered by element in the order of the structure's list, and are given only where an element's atoms differ by 0.05 e or more.", "A Bader charge is not an oxidation state: in a salt it's usually smaller, and in an alloy it also counts how the atoms share the space.", "Our own script averages the atoms' charges, and gives any maximum of the density on a bond between two like atoms of a non-metal or metalloid to those atoms.", "Electrons between the atoms, as in an electride, count as an atom's unless the density has a maximum there.", "The values leave out spin–orbit coupling."], "structure": {"cell": {"a": 15.178, "b": 3.828, "c": 6.634, "beta": 116.15}, "sites": [["Hf", "2a", 0, 0, 0], ["Ta", "2d", 0, 0.5, 0.5], ["Te", "4i", 0.1294, 0, 0.469], ["Te", "4i", 0.369, 0, 0.0406]], "relaxed_in": "r²SCAN+rVV10", "starting_structure": "a calculated one from the Alexandria database"}, "values": {"mean_charges_e": {"Hf": 1.72, "Ta": 1.38, "Te": -0.78}, "charges_of_unlike_sites_e": {"Te1": -0.74, "Te2": -0.81}, "mean_basin_volumes_Å3": {"Hf": 14.6, "Ta": 16.1, "Te": 35.6}}, "ground_state": {"method": "r²SCAN+rVV10", "program": "our DFT code", "energy_above_hull_meV_per_atom": 45, "magnetic_order": "none"}, "run_times": {"this_property": ["Our DFT code, r²SCAN+rVV10 single point with Bader charges (6 atoms, 512 k-points): 20 s on 16 vCPUs (Intel Xeon)."]}}